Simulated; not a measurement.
{"material": "amorphous Zn₇₉In₂₁ oxide", "family": "amorphous oxide semiconductors", "design": {"base": "Zn", "second": "In", "second_percent": 21, "third": null, "third_percent": 0, "fourth": null, "fourth_percent": 0}, "nominal_atomic_percent": {"In": 9.98, "O": 52.49, "Zn": 37.53}, "method": "One cell of this glass, which learned potentials quenched from the melt and DFT then relaxed. One cell's values scatter about the glass's. Springs kept the hot anions from pairing. So fast a quench leaves more disorder than a real glass has, and the composition may really crystallise or unmix. VASP then calculated the cells in r²SCAN+rVV10 at one k-point, without spin. A cell counts as relaxed if no force is over 0.15 eV/Å. A learned potential proposes how the ions follow a strain or a field, and directions in which it slides are pinned. That can leave one cell's modulus a fifth too high. The moduli are Voigt's averages, an upper bound. Neighbours are counted within 1.32 times the cation's usual distance to its three nearest anions, and their means are over the cations. The mean bond length averages each kind of bond's median. The formation energy is from the elements' crystals and molecules, whose runs had their own cutoff and k-meshes, with no correction. The electrons' responses are plain r²SCAN's. ε∞ is from our DFT code, by perturbation theory on a 3×3×3 mesh, with the cells as VASP had relaxed them. The ions' part of κ is VASP's, with Born charges from a finite field at one k-point. The spectrum is VASP's, of independent electrons on a 3×3×3 mesh, with the empty bands raised by HSE06's shift. Tauc's line is fitted where α is 30,000 to 200,000 per cm, and no gap is given where it ends well below the cells' lowest transitions. The index is at 633 nm, from our DFT code's ε∞, with that spectrum's dispersion.", "check_against_measurements": {"summary": "Against measurements on dense films and bulk glasses of oxides and oxynitrides, this method's mean error, and its root-mean-square error in a change, were: density 1% low and 5% (45 cases); Young's modulus 18% low and 21% (29 cases); index 1% high and 3% (34 cases); dielectric constant κ 3% low and 37% (76 cases); Tauc gap 13% low and 23% (31 cases, and 1 with no value). Over amorphous materials of all sorts, they were 1% high and 2% for 50 bond lengths, and 1% high and 13% for 53 coordination numbers. No formation energy or thermal conductivity was compared. Those cases had ε∞ from VASP's finite field at one k-point, so the index and κ with our DFT code's ε∞ haven't been compared with measurements.", "properties": {"density": {"bar": "met", "least_change_taken_as_resolved": "12%"}, "Young's modulus": {"bar": "missed, with an error in a change of 21% (23% among films), against a bar of 11% and 64% for predicting no change", "least_change_taken_as_resolved": "26%"}, "refractive index": {"bar": "missed, with an error in a change of 4.1% among films, against a bar of 3.5% and 19% for predicting no change", "least_change_taken_as_resolved": "7%"}, "dielectric constant κ": {"bar": "missed, with an error in a change of 37% (45% among films), against a bar of 15% and 90% for predicting no change", "least_change_taken_as_resolved": "57%"}, "mean bond length": {"bar": "missed, with an error in a change of 2.7% among films, against a bar of 2% and 22% for predicting no change", "least_change_taken_as_resolved": "4%"}, "mean coordination number": {"bar": "missed, with an error in a change of 13% (15% among films), against a bar of 10% and 69% for predicting no change", "least_change_taken_as_resolved": "17%"}}}, "atoms_in_the_cell": {"In": 10, "O": 53, "Zn": 38}, "density_g_per_cm3": 5.976, "youngs_modulus_gpa": 98.321, "mean_coordination": 4.542, "mean_bond_length_angstrom": 2.035, "formation_energy_ev_per_atom": -1.573, "static_dielectric_constant": 15.299, "refractive_index": 2.197, "bulk_modulus_gpa": 118.92, "shear_modulus_gpa": 36.089, "electronic_dielectric_constant": 4.463, "hse06_gap_between_levels_at_gamma_ev": 2.13, "failures": [], "structure_from_the_learned_potential": {"cubic_cell_side_angstrom": 10.79, "positions_angstrom": {"In": [[6.256, 3.234, 10.408], [8.214, 0.309, 10.598], [3.028, 6.705, 9.341], [5.444, 1.017, 8.158], [7.219, 3.545, 5.228], [8.897, 5.89, 2.384], [2.255, 0.946, 6.509], [0.021, 7.019, 7.996], [5.811, 9.496, 5.72], [2.482, 8.154, 5.94]], "O": [[4.266, 10.579, 9.63], [6.825, 4.927, 9.099], [4.536, 7.897, 6.016], [1.951, 6.192, 5.35], [1.921, 7.549, 2.598], [1.907, 9.936, 5.122], [5.784, 0.109, 4.106], [0.664, 1.876, 2.801], [9.341, 10.734, 8.6], [4.618, 2.729, 9.144], [7.238, 7.75, 6.981], [4.86, 6.334, 3.361], [7.625, 0.372, 1.88], [8.572, 1.975, 3.839], [0.242, 3.972, 4.553], [5.027, 1.744, 1.265], [5.762, 3.034, 3.631], [2.232, 2.708, 0.074], [7.785, 3.49, 1.013], [8.651, 10.151, 5.39], [6.482, 5.223, 6.338], [5.14, 4.697, 0.792], [3.107, 1.622, 4.231], [8.705, 2.646, 6.522], [7.378, 9.24, 10.239], [4.05, 5.576, 7.825], [2.706, 4.19, 2.903], [2.026, 8.153, 7.989], [9.069, 7.374, 9.036], [0.152, 0.953, 6.135], [5.073, 7.441, 9.522], [5.829, 2.517, 6.531], [2.436, 3.06, 6.548], [10.501, 8.46, 6.472], [1.44, 0.269, 8.49], [1.329, 5.455, 8.379], [2.225, 8.263, 10.628], [6.802, 10.422, 7.342], [2.172, 5.516, 0.095], [4.967, 9.061, 1.53], [7.259, 6.799, 1.231], [7.113, 1.579, 9.467], [10.384, 3.203, 9.299], [7.516, 5.081, 3.706], [10.047, 7.474, 1.276], [4.196, 0.198, 6.61], [10.072, 1.248, 0.402], [6.857, 8.193, 4.257], [9.649, 5.549, 6.878], [10.704, 10.108, 3.111], [2.575, 0.016, 1.574], [10.364, 4.703, 1.396], [9.752, 7.027, 4.075]], "Zn": [[4.039, 2.483, 2.755], [10.612, 10.09, 5.051], [7.738, 0.084, 3.907], [4.867, 1.542, 5.161], [8.578, 8.101, 5.356], [8.583, 7.785, 0.077], [5.332, 4.084, 7.703], [10.742, 1.294, 9.224], [0.673, 3.795, 2.61], [3.752, 1.464, 10.547], [9.666, 3.816, 7.667], [7.195, 2.341, 2.416], [9.528, 3.314, 0.305], [3.283, 4.243, 0.968], [2.535, 9.672, 9.319], [6.138, 6.116, 10.528], [1.035, 6.861, 0.853], [0.058, 8.232, 2.942], [10.104, 2.346, 5.057], [6.032, 7.775, 2.513], [7.863, 5.989, 7.752], [1.252, 1.29, 1.007], [6.103, 6.464, 4.917], [7.924, 9.005, 8.318], [2.495, 4.931, 6.869], [5.396, 7.014, 7.555], [5.865, 4.811, 2.615], [2.938, 6.15, 3.513], [1.314, 4.081, 9.759], [5.48, 0.033, 2.117], [10.726, 5.768, 5.175], [1.883, 0.212, 3.401], [2.113, 3.291, 4.677], [9.756, 0.909, 2.476], [0.043, 9.992, 7.579], [8.399, 0.74, 6.94], [2.962, 8.908, 1.547], [5.398, 9.165, 10.381]]}}, "structure_relaxed_by_dft": {"cubic_cell_side_angstrom": 10.758, "positions_angstrom": {"In": [[6.235, 3.232, 10.377], [8.203, 0.308, 10.55], [3.016, 6.691, 9.314], [5.427, 1.015, 8.133], [7.207, 3.527, 5.213], [8.868, 5.866, 2.37], [2.253, 0.938, 6.489], [0.02, 6.997, 7.966], [5.79, 9.465, 5.706], [2.476, 8.129, 5.912]], "O": [[4.266, 10.557, 9.603], [6.813, 4.914, 9.08], [4.522, 7.857, 5.978], [1.944, 6.168, 5.333], [1.914, 7.532, 2.606], [1.905, 9.907, 5.099], [5.747, 0.102, 4.083], [0.636, 1.87, 2.812], [9.319, 10.698, 8.58], [4.593, 2.728, 9.118], [7.214, 7.718, 6.956], [4.848, 6.312, 3.351], [7.623, 0.355, 1.866], [8.511, 1.963, 3.848], [0.248, 3.961, 4.54], [5.034, 1.758, 1.258], [5.733, 3.029, 3.633], [2.216, 2.694, 0.092], [7.76, 3.481, 1.024], [8.631, 10.125, 5.373], [6.452, 5.194, 6.321], [5.131, 4.691, 0.786], [3.091, 1.621, 4.228], [8.684, 2.644, 6.506], [7.353, 9.217, 10.208], [4.03, 5.558, 7.813], [2.705, 4.166, 2.897], [2.013, 8.138, 7.957], [9.054, 7.361, 9.013], [0.156, 0.951, 6.125], [5.05, 7.43, 9.487], [5.819, 2.49, 6.514], [2.43, 3.04, 6.557], [10.464, 8.43, 6.441], [1.452, 0.275, 8.467], [1.319, 5.444, 8.356], [2.212, 8.245, 10.597], [6.785, 10.391, 7.32], [2.172, 5.507, 0.099], [4.944, 9.029, 1.534], [7.235, 6.77, 1.234], [7.093, 1.581, 9.439], [10.357, 3.198, 9.272], [7.504, 5.064, 3.707], [10.011, 7.454, 1.277], [4.182, 0.168, 6.598], [10.052, 1.239, 0.397], [6.846, 8.184, 4.241], [9.616, 5.541, 6.849], [10.673, 10.091, 3.085], [2.605, 0.037, 1.569], [10.34, 4.698, 1.383], [9.713, 7.006, 4.055]], "Zn": [[4.019, 2.485, 2.746], [10.583, 10.062, 5.024], [7.702, 0.043, 3.882], [4.851, 1.538, 5.141], [8.564, 8.07, 5.353], [8.554, 7.778, 0.08], [5.305, 4.067, 7.669], [10.73, 1.3, 9.188], [0.683, 3.786, 2.59], [3.727, 1.454, 10.525], [9.662, 3.81, 7.634], [7.149, 2.314, 2.407], [9.495, 3.308, 0.297], [3.283, 4.231, 0.955], [2.543, 9.645, 9.291], [6.12, 6.118, 10.495], [1.023, 6.838, 0.852], [0.053, 8.216, 2.939], [10.073, 2.332, 5.02], [6.018, 7.756, 2.507], [7.84, 5.959, 7.726], [1.233, 1.27, 1.017], [6.084, 6.444, 4.904], [7.9, 8.979, 8.287], [2.483, 4.914, 6.845], [5.38, 6.987, 7.531], [5.858, 4.795, 2.603], [2.936, 6.121, 3.505], [1.309, 4.074, 9.743], [5.433, 0.036, 2.108], [10.691, 5.754, 5.149], [1.875, 0.217, 3.393], [2.111, 3.289, 4.681], [9.693, 0.911, 2.462], [0.051, 9.955, 7.559], [8.378, 0.747, 6.911], [2.949, 8.878, 1.551], [5.388, 9.144, 10.36]]}}, "run_times": ["r²SCAN response to a field in our DFT code, 4 runs (99 to 101 atoms): 28 to 33 s each on one H100."]}